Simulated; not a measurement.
{"formula": "Sc6TeSe2S3", "space_group": "C2/m", "property": "band gap", "method": {"name": "HSE06, without phonons or spin–orbit coupling, but for the values that name the coupling", "program": "dft", "known_error": "In our tests HSE06 closed several narrow gaps, of up to 0.3 eV, and an optical one of 0.75 eV. A zero can also be false where the real crystal has a lower symmetry."}, "notes": ["The calculation keeps the crystal's symmetry, so it could miss a gap that needs orbitals or charges to order, or atoms to pair."], "structure": {"cell": {"a": 16.727, "b": 3.801, "c": 7.711, "beta": 104.11}, "sites": [["Sc", "4i", 0.1603, 0, 0.5981], ["Sc", "4i", 0.179, 0, 0.0668], ["Sc", "4i", 0.4934, 0, 0.2825], ["Te", "2a", 0, 0, 0], ["Se", "4i", 0.3324, 0, 0.667], ["S", "2c", 0, 0, 0.5], ["S", "4i", 0.3351, 0, 0.1704]], "relaxed_in": "r²SCAN", "starting_structure": "a calculated one from the Alexandria database"}, "values": {"band_gap_eV": 0.0, "band_gap_with_spin_orbit_eV": 0.0}, "ground_state": {"method": "r²SCAN", "program": "dft", "energy_above_hull_meV_per_atom": 60, "band_gap_eV": 0.0, "band_gap_with_spin_orbit_eV": 0.0, "magnetic_order": "none"}, "notes_on_the_results": {"notes": ["When HSE06 is made self-consistent with spin–orbit coupling, there is still no gap."]}, "run_times": {"this_property": ["HSE06 single point with band energies (12 atoms, 80 k-points, bands at 11 k-points): 32 s on 16 vCPUs (AMD EPYC).", "r²SCAN+SOC single point with band energies (12 atoms, 135 k-points, with a search for the band edges over many further k-points): 35 s on 16 vCPUs (AMD EPYC).", "HSE06+SOC single point with band energies (12 atoms, 80 k-points, bands at 2 k-points): 3.9 min on 32 vCPUs (AMD EPYC).", "Together these used 2.4 vCPU-hours."]}}